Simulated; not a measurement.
{"formula": "Sr2SnO4", "space_group": "I4/mmm", "property": "electric field gradients and quadrupole couplings", "method": {"name": "r²SCAN", "program": "dft", "known_error": "In our tests on 74 crystals, 83 quadrupole couplings of various elements lay typically 10% from the measured ones, and within 25% four times in five, though small ones can be far off."}, "notes": ["The gradients are for atoms at rest. Vzz is the tensor's principal value of largest size. A coupling is the size of eQVzz/h, for the isotope's tabulated quadrupole moment Q (Stone, IAEA, INDC(NDS)-0833, 2021). A site's number counts its element's sites in the structure's order.", "Spin–orbit coupling is left out, which can move the gradients at and beside Sn. In our tests it moved some heavy elements' by next to nothing, and Bi's in Bi₂Se₃ by over half.", "The remaining notes are on the crystal's structure and ground state.", "The gap in r²SCAN is typically 20 to 30% too narrow, by our tests."], "values": {"sites": {"Sr": {"Vzz_1e21_V_per_m2": -6.17, "asymmetry": 0.0, "isotope": "87Sr", "quadrupole_coupling_size_MHz": 45.5, "highest_NQR_line_MHz": 7.59}, "Sn": {"Vzz_1e21_V_per_m2": -6.0, "asymmetry": 0.0}, "O1": {"Vzz_1e21_V_per_m2": 8.08, "asymmetry": 0.13, "Vzz_axis": "at right angles to c (towards a neighbouring Sn)", "isotope": "17O", "quadrupole_coupling_size_MHz": 5.0, "highest_NQR_line_MHz": 1.5}, "O2": {"Vzz_1e21_V_per_m2": 4.13, "asymmetry": 0.0, "Vzz_axis": "along c (towards a neighbouring Sn)", "isotope": "17O", "quadrupole_coupling_size_MHz": 2.55, "highest_NQR_line_MHz": 0.766}}}, "structure": {"cell": {"a": 4.057, "c": 12.623}, "sites": [["Sr", "4e", 0, 0, 0.3537], ["Sn", "2a", 0, 0, 0], ["O", "4c", 0, 0.5, 0], ["O", "4e", 0, 0, 0.1633]], "relaxed_in": "r²SCAN", "starting_structure": "a calculated one from the Materials Project"}, "ground_state": {"method": "r²SCAN", "program": "dft", "energy_above_hull_meV_per_atom": 6, "magnetic_order": "none"}, "notes_on_the_results": {"notes": ["By Löwdin's projections, O1's p orbital along the axis of Vzz holds 1.55 electrons, and the two across it 1.77 each on average; O2's p orbital along the axis of Vzz holds 1.59 electrons, and the two across it 1.72 each on average. These counts move charge from anions to cations, so they compare only between sites with like neighbours, and to about 0.03 electron. They can explain a change of tens of percent in a gradient, but no smaller one.", "The remaining notes are on the crystal's structure and ground state.", "The crystal lies 6 meV per atom above another structure of this formula, one from the Materials Project in space group P4_2/ncm."]}, "run_times": {"this_property": ["r²SCAN single point with electric field gradients (7 atoms, 400 k-points): 6 s on 4 vCPUs (AMD EPYC).", "r²SCAN single point (7 atoms, 400 k-points): 7 s on 4 vCPUs (AMD EPYC).", "Together these used 52 vCPU-seconds."]}}